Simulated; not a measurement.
{"formula": "Cs2TlMnCl6", "space_group": "Fm-3m", "property": "band gap", "method": {"name": "HSE06, without phonons or spin–orbit coupling", "program": "dft", "known_error": "In our tests HSE06 left no gap in two magnets that are measured to have one of about 1 eV or more."}, "notes": ["The calculation keeps the crystal's symmetry, so it could miss a gap that needs orbitals or charges to order, or atoms to pair.", "The remaining notes are on the crystal's structure and ground state.", "r²SCAN+U+rVV10 can choose the wrong magnetic order, or give one to a crystal that really has none."], "caution": "The crystal's structure or ground state is in some doubt; see the notes after the results.", "values": {"band_gap_eV": 0.0, "sizes_of_the_largest_moments_within_atomic_spheres_μB": {"Mn": 4.29, "Tl": 0.1}}, "structure": {"cell": {"a": 10.568}, "sites": [["Cs", "8c", 0.25, 0.25, 0.25], ["Tl", "4a", 0, 0, 0], ["Mn", "4b", 0.5, 0.5, 0.5], ["Cl", "24e", 0.2665, 0, 0]], "relaxed_in": "r²SCAN+U+rVV10 (U = 1.7 eV on Mn)", "starting_structure": "a calculated one from the Open Quantum Materials Database"}, "ground_state": {"method": "r²SCAN+U+rVV10", "program": "dft", "energy_above_hull_meV_per_atom": 33, "band_gap_eV": 0.0, "band_gap_with_spin_orbit_eV": 0.0, "magnetic_order": "antiferromagnetic"}, "notes_on_the_results": {"notes": ["The valence and conduction bands overlap, by at least 0.22 eV.", "The remaining notes are on the crystal's structure and ground state.", "The crystal's relaxation began in space group R-3 with 10 atoms in the primitive cell, and ended within 0.03 Å of the higher symmetry of space group Fm-3m.", "In its magnetic order, a distortion strains the crystal by up to 0.2%, which is averaged out in the structure that is given.", "The crystal comes out as a metal with its U, which suits insulators: a U favours moments, and an order of charges or orbitals that would open a gap can be missed."]}, "run_times": {"this_property": ["HSE06 single point with band energies, 2 runs (20 atoms, 24 k-points, bands at 7 k-points, spin-polarised): 2.5 min each on 32 vCPUs (Intel Xeon).", "PBEsol+U single point, 2 runs (20 atoms, 4 k-points, spin-polarised): 12 s each on 4 vCPUs (Intel Xeon).", "PBEsol+U search for the lowest filling of the orbitals (20 atoms, 4 k-points, spin-polarised, light settings): 12 s on 4 vCPUs (Intel Xeon).", "Together these used 2.7 vCPU-hours."]}}